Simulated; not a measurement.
{"formula": "C6H26As2Mn3N8S6", "space_group": "P-1", "property": "effective masses", "method": {"name": "r²SCAN+rVV10 without spin–orbit coupling or phonons, as the bare bands' conductivity masses, averaged over each edge's carriers at 300 K", "program": "The DFT code and BoltzTraP2 26.3.1", "known_error": "We have no test on magnets or on bands as narrow as its holes', whose masses depend strongly on the functional, and whose real carriers often hop as small polarons."}, "notes": ["A carrier's mass is the harmonic mean over directions.", "The distance to the next band is the least at one k-point, among the states within 0.1 eV of the edge.", "A density-of-states mass is that of one band with both spins which would hold as many carriers.", "The moments are held in their order, which a real crystal may have lost at 300 K. Another order, even of nearly the same energy, can halve or double a heavy mass.", "Coordinates of k are in the reciprocal axes of the conventional cell.", "The remaining notes are on the crystal's structure and ground state.", "Without a U, the gap in r²SCAN+rVV10 of a compound with moments on an open d shell can be several times too narrow.", "r²SCAN+rVV10 can choose the wrong magnetic order, or give one to a crystal that really has none."], "caution": "Some of these results are doubtful; see the notes after them.", "values": {"electron_mass_mₑ": 2.0, "electron_masses_by_direction_mₑ": {"at 22° from the normal to the bc plane": 1.1, "at 14° from b": 2.4, "at 2° from the normal to the ab plane": 5.5}, "electron_density_of_states_mass_mₑ": 2.1, "effective_density_of_conduction_states_at_300_K_per_cm3": 7.5e+19, "conduction_bottom_at": "zone-boundary point k = (0, 0, 0.5)", "distance_to_the_next_conduction_band_of_its_spin_eV": 0.26, "distance_to_the_conduction_bottom_of_the_other_spin_eV": 0.02, "hole_mass_mₑ": 3.3, "hole_masses_by_direction_mₑ": {"at 8° from a": 1.8, "at 20° from the normal to the ab plane": 3.7, "at 22° from b": 11}, "hole_density_of_states_mass_mₑ": 2.1, "effective_density_of_valence_states_at_300_K_per_cm3": 7.8e+19, "valence_top_at": "Γ", "distance_to_the_next_valence_band_of_its_spin_eV": 0.08, "distance_to_the_valence_top_of_the_other_spin_eV": 0.44}, "structure": {"cell": {"a": 7.681, "b": 7.938, "c": 9.897, "alpha": 74.47, "beta": 70.98, "gamma": 74.62}, "sites": [["Mn", "1a", 0, 0, 0], ["Mn", "1c", 0, 0.5, 0], ["Mn", "1f", 0.5, 0, 0.5], ["C", "2i", 0.0941, 0.97, 0.5179], ["C", "2i", 0.1613, 0.2741, 0.4409], ["C", "2i", 0.3242, 0.3715, 0.3749], ["As", "2i", 0.3777, 0.2, 0.8599], ["N", "2i", 0.1436, 0.7492, 0.1206], ["N", "2i", 0.2236, 0.6155, 0.0326], ["N", "2i", 0.2304, 0.0846, 0.4318], ["N", "2i", 0.4686, 0.2941, 0.4538], ["H", "2i", 0.0418, 0.6997, 0.2073], ["H", "2i", 0.0739, 0.9645, 0.6337], ["H", "2i", 0.0519, 0.3384, 0.3846], ["H", "2i", 0.1028, 0.2817, 0.5564], ["H", "2i", 0.1588, 0.8353, 0.4978], ["H", "2i", 0.2429, 0.7774, 0.1547], ["H", "2i", 0.2631, 0.0777, 0.3242], ["H", "2i", 0.2936, 0.678, 0.9326], ["H", "2i", 0.2723, 0.5142, 0.3756], ["H", "2i", 0.3172, 0.5155, 0.0752], ["H", "2i", 0.3891, 0.3551, 0.2617], ["H", "2i", 0.4144, 0.6533, 0.6057], ["H", "2i", 0.4195, 0.3398, 0.5496], ["S", "2i", 0.1723, 0.1783, 0.0844], ["S", "2i", 0.2171, 0.4554, 0.7532], ["S", "2i", 0.3072, 0.9897, 0.7831]], "relaxed_in": "r²SCAN+rVV10", "starting_structure": "a measured one from the Crystallography Open Database"}, "ground_state": {"method": "r²SCAN+rVV10", "program": "dft", "energy_above_hull_meV_per_atom": 116, "magnetic_order": "ferrimagnetic", "kind_of_order_is_decided_in_this_method": false}, "notes_on_the_results": {"notes": ["HSE06 puts the valence top at zone-boundary point k = (0, 0.5, 0.5), so the holes' masses may differ from these.", "The gap of these bands, 1.70 eV, is well under HSE06's, 2.95, so their edges may be other states than the real ones, or have other shapes.", "The remaining notes are on the crystal's structure and ground state.", "The magnetic order is undecided, since the lowest states are too close to rank with confidence.", "The gap depends on the order: in r²SCAN+rVV10 and on the same k-points, another state, with opposed spins and no net moment, has a gap that is 0.11 eV wider."]}, "run_times": {"this_property": ["r²SCAN+rVV10 single point with band energies, 5 runs (51 atoms, 96 k-points, spin-polarised): from 70 s (bands at 61 k-points) to 2.5 min (bands at 296 k-points) on 16 vCPUs (AMD EPYC), summing to 10 min.", "BoltzTraP2, band interpolation and Boltzmann transport (51 atoms, 8 bands, 595 irreducible k-points): 9 s on 4 vCPUs (AMD EPYC).", "Together these used 2.7 vCPU-hours."]}}